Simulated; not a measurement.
{"material": "amorphous SiO₂/largely crystalline HfO₂ with an oxide layer of 75% Gd and 25% Zr", "family": "dipole layers between amorphous silica and largely crystalline hafnia", "design": {"dopant": "Zr", "codopant": "Gd", "share": 75}, "added_cations_1e14_per_cm2": {"Gd": 5.44, "Zr": 1.81}, "method": "Learned potentials made this structure. NEP89 quenched the two films, and PET-MAD relaxed them, and then, with every mass set to 25 u, melted the middle of the stack at 5000 K, held it at 3200 K for 4.5 ps, cooled it to 1400 K in 9 ps and then to 100 K, and relaxed it. r²SCAN in VASP at 420 eV (PAW, Γ point, dipole correction) then relaxed it for up to 12 steps, towards 0.12 eV/Å. Atoms tagged 0 stayed where the potentials put them, and those tagged 2 moved as one body. A threshold shift is the vacuum step of a blank, which is the same stack with a layer of HfO₂, less this stack's. The learned potential is poor for open 4f shells, so it melted Y in place of Gd, and only the DFT relaxation tells the two apart. There Gd is trivalent, with its 4f electrons held in the core, so their levels are left out of the gap. Our DFT code has no PAW file of Eu, Gd or Yb with 4f in the core, so VASP calculated these cells. The undoped ones are our DFT code's.", "check_against_measurements": "This method missed its check: for six elements, differences between mean shifts were 0.32 V off, where 0.25 was allowed and predicting no change gives 0.44. That supports a large change's direction, and not its size. The other quantities are unchecked. Measured with Gd alone, in other stacks: about −0.35 V from a cap of unknown dose, though +0.11 V without the gate's silicon overlayer (Caraveo-Frescas et al., Applied Physics Letters, 2012). No measured shift was compared for Zr.", "limits": "There is no silicon channel, gate metal or fixed charge, and the layer was put at the interface by hand. The potentials have no explicit long-range electrostatics. PET-MAD's energies favour large dipoles more than r²SCAN's do, so it probably exaggerates differences between layers. The slab's free faces can set its gap. The melt's height is fixed by an assumed volume for each oxide, which the added thickness mostly repeats.", "note": "This is one small glass. Its step scatters from glass to glass by 0.6 to 1.2 V, depending on the layer, so only the mean of many is a prediction. A state's shares are of its weight inside VASP's PAW spheres, and another division would give other shares.", "zero_of_the_shifts": "The blank only adds HfO₂ to HfO₂, which should shift nothing, yet its vacuum step lies 0.26 ± 0.05 V from that of the stack with no layer, for an unknown cause. So the zero of these shifts is unsure by about that much, and those from the blank were mostly more negative than the measured ones. This layer's mean shift is negative from the blank and positive from the stack with no layer, so the calculation doesn't show which way it moves a threshold.", "threshold_shift_of_all_cells_V": {"mean": -0.244, "standard_error": 0.07, "cells": 128, "mean_from_the_stack_with_no_layer": 0.021}, "r2SCAN": {"vacuum_step_hafnia_less_silica_eV": -1.076, "slab_gap_eV": 4.597, "highest_filled_state_shares": {"Si": 0.0, "O": 0.95, "Hf": 0.05, "Gd": 0.0, "Zr": 0.0}, "lowest_empty_state_shares": {"Si": 0.0, "O": 0.15, "Hf": 0.84, "Gd": 0.01, "Zr": 0.0}, "threshold_shift_V": -0.719, "largest_force_left_eV_per_angstrom": 0.232, "dopants": {"Gd": {"effective_coordination_number": 5.61, "oxygen_bond_angstrom": 2.31, "share_of_its_oxygens_on_Si": 0.62, "share_of_its_oxygens_on_Hf": 0.34}, "Zr": {"effective_coordination_number": 5.14, "oxygen_bond_angstrom": 2.075, "share_of_its_oxygens_on_Si": 0.42, "share_of_its_oxygens_on_Hf": 0.42}}, "Si_O_Si_bridges": 42, "oxygens_on_one_Si": 13, "O_O_bonds": 0}, "structure_from_the_learned_potentials": {"cell_angstrom": [10.5, 10.5, 29.0], "elements": "Si O O Si O O Si O O O O O O O O O O O Si Si O Si O O O O Si Si O O Si O O Si Si O Si O Si Si O O O O Si Si O O O O O O O Si Si O O O Si Si Si O O Si O O O Si O O O Si O O O O Hf O O O O Hf O O O O Hf O O O O O O Hf O Hf O O Hf O O O O Hf Hf Hf Hf Hf O Hf Hf Hf Hf O Hf Hf Hf O Hf O O O O Hf O Hf O O O O O O O O O O Hf O O Hf O Hf O O O O Gd O Gd Gd O O O O Gd O O Gd Zr O O Gd Zr O O", "tags": "001001101000110110010000100110111011001001111000011011011100100101110101111211211112112222121222212212221121211121221122111221112212122211222112111111111111111111111", "positions_angstrom": [[9.808, 4.388, 5.99], [6.827, 3.411, 7.784], [9.039, 6.696, 11.959], [0.954, 9.727, 6.438], [6.502, 7.398, 5.442], [4.997, 6.761, 9.79], [3.025, 4.533, 9.196], [2.878, 5.903, 8.346], [8.139, 7.805, 9.743], [0.759, 0.532, 5.452], [5.803, 4.938, 5.994], [9.678, 7.114, 7.446], [6.141, 4.42, 10.254], [9.787, 6.215, 14.746], [9.866, 4.404, 7.605], [3.108, 8.381, 9.186], [0.362, 1.045, 11.777], [4.779, 7.23, 7.279], [6.358, 0.833, 6.426], [10.334, 10.475, 10.71], [8.28, 4.0, 5.596], [10.03, 7.358, 5.883], [0.396, 3.266, 5.498], [7.738, 0.859, 7.325], [5.497, 1.873, 9.934], [0.888, 8.255, 5.757], [6.811, 3.658, 6.188], [8.373, 8.031, 11.3], [5.46, 6.12, 12.279], [4.859, 0.7, 7.142], [10.439, 4.418, 9.14], [2.136, 8.511, 11.854], [4.568, 8.469, 13.392], [3.263, 0.778, 7.576], [5.785, 3.302, 9.102], [3.556, 4.856, 10.736], [3.914, 7.117, 8.622], [10.159, 9.804, 7.46], [9.855, 4.646, 14.342], [6.037, 6.415, 6.637], [4.265, 3.652, 8.603], [10.056, 0.936, 15.186], [3.81, 10.196, 10.982], [1.536, 3.914, 9.184], [5.071, 5.527, 10.832], [0.844, 1.93, 6.303], [7.196, 6.24, 7.796], [6.655, 10.052, 5.445], [10.175, 5.834, 5.316], [3.289, 2.061, 11.637], [9.97, 5.827, 9.817], [2.39, 1.992, 6.866], [1.162, 9.903, 9.93], [4.027, 1.278, 10.447], [7.415, 8.677, 5.839], [9.595, 9.145, 11.447], [9.978, 3.657, 10.576], [3.132, 1.138, 9.114], [9.21, 0.554, 7.972], [8.287, 7.394, 8.214], [10.278, 9.825, 14.946], [6.299, 2.237, 5.581], [8.869, 8.301, 5.195], [2.531, 9.193, 10.455], [10.222, 1.77, 7.502], [0.902, 4.038, 14.225], [0.834, 5.529, 12.061], [5.856, 7.534, 13.022], [7.6, 8.695, 7.481], [9.225, 0.467, 9.596], [2.43, 9.941, 7.106], [9.841, 5.218, 11.466], [8.197, 0.284, 18.09], [6.337, 2.841, 16.284], [6.408, 5.313, 20.073], [6.387, 8.892, 23.794], [6.389, 4.018, 18.389], [1.155, 8.039, 18.151], [2.889, 8.895, 23.796], [6.66, 9.41, 16.31], [9.872, 0.091, 20.096], [10.008, 9.267, 18.436], [6.468, 7.873, 19.909], [4.633, 6.489, 21.792], [2.971, 7.835, 19.8], [4.596, 0.252, 14.73], [4.632, 2.491, 23.368], [9.885, 6.453, 23.753], [1.135, 9.214, 21.983], [2.885, 3.64, 23.805], [2.732, 3.263, 16.492], [6.383, 1.198, 23.739], [2.923, 5.351, 20.111], [2.886, 10.329, 22.262], [1.128, 1.243, 21.783], [6.387, 10.33, 22.266], [4.631, 1.239, 21.782], [8.178, 2.891, 18.139], [9.887, 10.333, 22.269], [9.887, 8.897, 23.8], [9.871, 5.337, 20.131], [4.636, 9.212, 21.977], [8.136, 1.242, 21.786], [4.637, 7.745, 23.372], [1.051, 1.447, 19.593], [8.149, 1.508, 19.726], [1.133, 2.491, 23.373], [2.98, 4.18, 18.347], [6.38, 3.64, 23.795], [1.188, 6.689, 19.666], [8.158, 6.72, 19.66], [9.842, 4.104, 18.494], [8.138, 7.746, 23.373], [8.183, 8.112, 18.052], [6.384, 5.08, 22.272], [2.884, 5.081, 22.278], [4.717, 6.764, 19.635], [1.128, 5.186, 18.198], [1.136, 7.747, 23.378], [9.883, 1.201, 23.743], [4.642, 2.902, 18.231], [2.944, 0.103, 20.078], [6.405, 2.62, 19.884], [9.885, 5.083, 22.279], [8.139, 6.491, 21.79], [2.876, 9.232, 18.256], [4.827, 8.186, 18.053], [8.148, 5.378, 18.087], [8.136, 3.965, 21.986], [8.14, 9.214, 21.98], [3.134, 8.972, 16.278], [2.886, 6.452, 23.749], [9.901, 7.828, 19.906], [2.881, 1.198, 23.734], [1.135, 3.967, 21.991], [6.389, 6.45, 23.743], [6.486, 9.342, 18.397], [9.935, 9.154, 16.396], [4.631, 3.962, 21.98], [8.134, 2.494, 23.372], [9.883, 3.642, 23.805], [4.576, 1.442, 19.677], [2.685, 2.639, 19.643], [1.131, 6.494, 21.795], [9.197, 8.936, 14.09], [6.409, 7.307, 14.55], [2.939, 10.395, 13.25], [0.466, 2.548, 17.709], [8.291, 7.715, 15.702], [1.319, 2.986, 12.194], [9.219, 4.346, 12.859], [9.886, 2.674, 19.985], [1.177, 9.414, 14.235], [6.356, 0.107, 20.064], [8.196, 1.785, 16.277], [4.678, 5.38, 18.105], [9.416, 3.619, 15.586], [4.444, 1.859, 16.219], [1.005, 2.557, 15.616], [2.114, 1.708, 14.2], [1.2, 0.048, 18.154], [0.428, 7.603, 13.004], [4.904, 8.899, 15.446], [6.974, 8.298, 12.074], [4.624, 0.297, 17.957]]}, "structure_after_r2SCAN": {"cell_angstrom": [10.5, 10.5, 29.0], "elements": "Si O O Si O O Si O O O O O O O O O O O Si Si O Si O O O O Si Si O O Si O O Si Si O Si O Si Si O O O O Si Si O O O O O O O Si Si O O O Si Si Si O O Si O O O Si O O O Si O O O O Hf O O O O Hf O O O O Hf O O O O O O Hf O Hf O O Hf O O O O Hf Hf Hf Hf Hf O Hf Hf Hf Hf O Hf Hf Hf O Hf O O O O Hf O Hf O O O O O O O O O O Hf O O Hf O Hf O O O O Gd O Gd Gd O O O O Gd O O Gd Zr O O Gd Zr O O", "tags": "001001101000110110010000100110111011001001111000011011011100100101110101111211211112112222121222212212221121211121221122111221112212122211222112111111111111111111111", "positions_angstrom": [[9.808, 4.388, 5.99], [6.827, 3.411, 7.784], [9.115, 6.573, 11.958], [0.954, 9.727, 6.438], [6.502, 7.398, 5.442], [4.986, 6.728, 9.803], [3.043, 4.538, 9.203], [2.878, 5.903, 8.346], [8.18, 7.74, 9.754], [0.759, 0.532, 5.452], [5.803, 4.938, 5.994], [9.678, 7.114, 7.446], [6.171, 4.372, 10.22], [10.314, 5.963, 14.645], [9.866, 4.404, 7.605], [3.193, 8.446, 9.119], [0.301, 1.042, 11.742], [4.779, 7.23, 7.279], [6.358, 0.833, 6.426], [10.36, 10.414, 10.709], [8.28, 4.0, 5.596], [10.03, 7.358, 5.883], [0.396, 3.266, 5.498], [7.738, 0.859, 7.325], [5.561, 1.815, 9.851], [0.888, 8.255, 5.757], [6.811, 3.658, 6.188], [8.476, 7.934, 11.307], [5.635, 5.936, 12.267], [4.859, 0.7, 7.142], [10.45, 4.432, 9.106], [2.403, 8.296, 11.766], [4.774, 8.131, 13.518], [3.263, 0.778, 7.576], [5.794, 3.27, 9.077], [3.581, 4.842, 10.738], [3.914, 7.117, 8.622], [10.159, 9.804, 7.46], [10.23, 4.387, 14.244], [6.037, 6.415, 6.637], [4.265, 3.652, 8.603], [10.426, 0.731, 15.006], [3.903, 10.186, 10.998], [1.551, 3.892, 9.231], [5.116, 5.472, 10.818], [0.844, 1.93, 6.303], [7.196, 6.24, 7.796], [6.655, 10.052, 5.445], [10.175, 5.834, 5.316], [3.41, 2.127, 11.559], [10.072, 5.838, 9.808], [2.39, 1.992, 6.866], [1.238, 9.858, 10.009], [4.102, 1.253, 10.427], [7.415, 8.677, 5.839], [9.679, 9.05, 11.409], [9.889, 3.622, 10.454], [3.153, 1.101, 9.123], [9.21, 0.554, 7.972], [8.287, 7.394, 8.214], [10.591, 9.614, 14.824], [6.299, 2.237, 5.581], [8.869, 8.301, 5.195], [2.642, 9.167, 10.454], [10.222, 1.77, 7.502], [1.194, 3.611, 13.946], [0.932, 5.342, 11.918], [6.086, 7.292, 13.063], [7.6, 8.695, 7.481], [9.249, 0.4, 9.587], [2.43, 9.941, 7.106], [9.877, 5.125, 11.432], [8.639, 0.091, 17.92], [6.742, 2.77, 16.121], [6.866, 5.12, 19.799], [6.837, 8.691, 23.525], [6.796, 3.79, 18.04], [1.607, 7.88, 17.933], [3.339, 8.694, 23.527], [7.24, 9.241, 16.181], [10.323, -0.086, 19.874], [10.45, 9.074, 18.279], [6.863, 7.673, 19.667], [5.084, 6.288, 21.522], [3.452, 7.632, 19.499], [5.344, 0.006, 14.585], [5.082, 2.291, 23.099], [10.335, 6.252, 23.484], [1.586, 9.013, 21.713], [3.335, 3.439, 23.536], [3.121, 3.267, 16.258], [6.833, 0.998, 23.469], [3.372, 5.17, 19.868], [3.336, 10.128, 21.993], [1.578, 1.043, 21.514], [6.838, 10.129, 21.996], [5.081, 1.038, 21.513], [8.62, 2.699, 17.902], [10.337, 10.132, 21.999], [10.337, 8.696, 23.531], [10.266, 5.129, 19.859], [5.086, 9.011, 21.708], [8.586, 1.042, 21.517], [5.087, 7.545, 23.103], [1.479, 1.285, 19.372], [8.589, 1.355, 19.498], [1.583, 2.29, 23.104], [3.408, 3.998, 18.126], [6.83, 3.439, 23.526], [1.638, 6.501, 19.415], [8.581, 6.492, 19.426], [10.26, 3.927, 18.213], [8.588, 7.545, 23.104], [8.634, 7.935, 17.936], [6.834, 4.879, 22.002], [3.334, 4.88, 22.009], [5.165, 6.552, 19.368], [1.548, 5.013, 17.988], [1.586, 7.547, 23.108], [10.334, 1.0, 23.474], [5.024, 2.717, 17.983], [3.413, -0.107, 19.81], [6.824, 2.423, 19.57], [10.336, 4.882, 22.01], [8.589, 6.291, 21.521], [3.288, 9.095, 18.037], [5.296, 8.007, 17.689], [8.587, 5.23, 17.774], [8.586, 3.765, 21.716], [8.59, 9.014, 21.711], [3.536, 9.088, 16.037], [3.336, 6.252, 23.48], [10.366, 7.608, 19.695], [3.332, 0.997, 23.464], [1.585, 3.766, 21.721], [6.839, 6.249, 23.474], [6.948, 9.169, 18.236], [10.32, 8.944, 16.273], [5.081, 3.762, 21.711], [8.584, 2.293, 23.103], [10.333, 3.442, 23.536], [5.02, 1.267, 19.423], [3.127, 2.436, 19.419], [1.582, 6.293, 21.526], [9.499, 8.692, 14.008], [6.768, 7.059, 14.527], [3.396, 9.979, 13.434], [0.97, 2.378, 17.544], [8.718, 7.383, 15.673], [1.375, 2.963, 11.792], [9.383, 4.21, 12.837], [10.322, 2.498, 19.729], [1.47, 9.163, 14.124], [6.819, -0.073, 19.859], [8.507, 1.492, 16.069], [5.104, 5.188, 17.848], [9.836, 3.437, 15.543], [4.786, 1.699, 15.92], [1.459, 2.311, 15.522], [2.827, 1.234, 14.633], [1.622, -0.125, 17.95], [0.681, 7.405, 12.901], [5.423, 8.71, 15.496], [7.082, 8.17, 12.09], [5.155, 0.112, 17.747]]}, "run_times": ["melt and quench of 2 cells with the learned potential PET-MAD, 64 runs (165 atoms): 2,067 to 12,737 s each on 4 vCPUs (AMD EPYC, Intel Xeon).", "r²SCAN relaxation in VASP, 128 runs (165 atoms): 1,001 to 4,158 s each on 16 vCPUs (AMD EPYC, Intel Xeon).", "HSE06 single point in VASP, 4 runs (165 atoms): 1,374 to 1,859 s each on 16 vCPUs (AMD EPYC, Intel Xeon)."]}